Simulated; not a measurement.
{"material": "amorphous SiO₂/largely crystalline HfO₂ with an oxide layer of 75% Sr and 25% Ba", "family": "dipole layers between amorphous silica and largely crystalline hafnia", "design": {"dopant": "Ba", "codopant": "Sr", "share": 75}, "added_cations_1e14_per_cm2": {"Ba": 1.81, "Sr": 5.44}, "method": "Learned potentials made this structure. NEP89 quenched the two films, and PET-MAD relaxed them, and then, with every mass set to 25 u, melted the middle of the stack at 5000 K, held it at 3200 K for 4.5 ps, cooled it to 1400 K in 9 ps and then to 100 K, and relaxed it. r²SCAN at 500 eV (PAW, Γ point, dipole correction) then relaxed it for up to 12 steps, towards 0.12 eV/Å. Atoms tagged 0 stayed where the potentials put them, and those tagged 2 moved as one body. The undoped stacks' and crystalline oxides' values were calculated beforehand in the DFT code, with the same PAW files. A threshold shift is the vacuum step of a blank, which is the same stack with a layer of HfO₂, less this stack's.", "check_against_measurements": "This method missed its check: for six elements, differences between mean shifts were 0.32 V off, where 0.25 was allowed and predicting no change gives 0.44. That supports a large change's direction, and not its size. The other quantities are unchecked. No measured shift was compared for Ba. Measured with Sr alone, in other stacks: the most negative of five caps of unknown dose (Kirsch et al., Applied Physics Letters, 2008), whose shifts were 0.25 to 0.6 V in size (Sivasubramani et al., VLSI Symposium 2007).", "limits": "There is no silicon channel, gate metal or fixed charge, and the layer was put at the interface by hand. The potentials have no explicit long-range electrostatics. PET-MAD's energies favour large dipoles more than r²SCAN's do, so it probably exaggerates differences between layers. The slab's free faces can set its gap. The melt's height is fixed by an assumed volume for each oxide, which the added thickness mostly repeats.", "note": "This is one small glass. Its step scatters from glass to glass by 0.6 to 1.2 V, depending on the layer, so only the mean of many is a prediction. A state's shares are as the DFT code divides it among the atoms, and another division would give other shares.", "zero_of_the_shifts": "The blank only adds HfO₂ to HfO₂, which should shift nothing, yet its vacuum step lies 0.26 ± 0.05 V from that of the stack with no layer, for an unknown cause. So the zero of these shifts is unsure by about that much, and those from the blank were mostly more negative than the measured ones.", "threshold_shift_of_all_cells_V": {"mean": -1.08, "standard_error": 0.088, "cells": 127, "mean_from_the_stack_with_no_layer": -0.823}, "r2SCAN": {"vacuum_step_hafnia_less_silica_eV": 0.87, "slab_gap_eV": 3.084, "highest_filled_state_shares": {"O": 0.95, "Si": 0.02, "Hf": 0.01, "Sr": 0.01, "Ba": 0.01}, "lowest_empty_state_shares": {"O": 0.61, "Si": 0.37, "Hf": 0.0, "Sr": 0.02, "Ba": 0.0}, "threshold_shift_V": -1.835, "largest_force_left_eV_per_angstrom": 0.304, "dopants": {"Ba": {"effective_coordination_number": 6.05, "oxygen_bond_angstrom": 2.737, "share_of_its_oxygens_on_Si": 0.77, "share_of_its_oxygens_on_Hf": 0.46}, "Sr": {"effective_coordination_number": 4.55, "oxygen_bond_angstrom": 2.475, "share_of_its_oxygens_on_Si": 0.61, "share_of_its_oxygens_on_Hf": 0.39}}, "Si_O_Si_bridges": 41, "oxygens_on_one_Si": 14, "O_O_bonds": 0}, "HSE06_on_that_structure": {"vacuum_step_hafnia_less_silica_eV": 0.783, "slab_gap_eV": 4.068}, "structure_from_the_learned_potentials": {"cell_angstrom": [10.5, 10.5, 29.0], "elements": "O Si Si Si O O O Si O O O O O O O Si O O Si Si O O Si O O Si O O Si O Si O Si O Si O O O Si O O O O O Si Si O O O Si O O O O Si O O Si O O O O O Si O Si O Si Si Si O O O O Hf O O O Hf Hf O Hf O Hf Hf O O Hf O O O O Hf O O O O Hf Hf O O O Hf O O Hf O O O O Hf O Hf Hf O O Hf Hf Hf O O O O O O O O O Hf O O Hf Hf Hf Hf O O O O Hf O O O O Sr Sr Ba O O O O O Sr Ba O Sr O Sr O Sr", "tags": "0001010110010101001110110111000101111000000100001001010101111010110001011212121111122222121211121222222211212221121212112122121111212212112221111111111111111111", "positions_angstrom": [[7.743, 0.365, 5.442], [9.655, 6.299, 8.06], [7.18, 1.645, 6.317], [5.016, 7.525, 10.823], [1.966, 5.513, 5.644], [2.614, 4.152, 9.452], [10.245, 7.582, 7.275], [2.445, 9.004, 10.156], [9.98, 1.065, 10.691], [6.762, 8.245, 5.247], [7.498, 1.3, 7.895], [1.624, 2.457, 10.986], [8.402, 5.485, 7.41], [5.716, 2.307, 13.574], [0.429, 5.288, 7.982], [9.329, 0.677, 12.217], [3.124, 0.401, 6.668], [3.268, 7.054, 7.406], [8.357, 7.469, 15.218], [1.554, 4.081, 10.654], [4.804, 6.542, 9.549], [9.973, 4.476, 5.69], [1.44, 6.719, 12.085], [1.987, 7.374, 13.409], [5.882, 6.712, 7.234], [9.48, 5.646, 10.91], [6.542, 8.155, 10.927], [7.414, 10.347, 9.947], [1.796, 0.036, 7.538], [5.55, 1.588, 6.117], [4.544, 6.226, 7.992], [1.859, 10.402, 10.811], [3.195, 3.532, 8.084], [9.34, 6.624, 9.591], [4.91, 5.837, 16.586], [0.59, 9.704, 17.9], [7.476, 8.709, 14.577], [1.057, 1.199, 8.432], [6.973, 10.341, 8.444], [4.412, 6.795, 5.108], [4.245, 4.676, 7.61], [9.366, 8.758, 5.256], [4.045, 2.17, 8.193], [2.024, 5.154, 11.776], [7.913, 9.271, 5.836], [8.308, 4.665, 6.012], [7.144, 5.593, 5.209], [2.264, 9.379, 8.583], [3.488, 5.606, 17.395], [2.872, 6.86, 5.828], [5.365, 10.351, 8.086], [1.711, 7.679, 10.726], [7.734, 9.245, 7.485], [4.005, 8.841, 10.615], [6.051, 6.814, 5.623], [10.353, 0.859, 13.415], [7.751, 3.126, 5.986], [7.158, 9.577, 11.37], [8.227, 6.042, 14.524], [6.02, 2.45, 10.936], [10.315, 6.446, 12.043], [1.903, 3.441, 7.072], [4.736, 6.843, 12.213], [0.908, 4.65, 6.549], [10.459, 4.35, 10.415], [6.336, 1.651, 12.27], [0.64, 10.018, 6.567], [0.274, 8.526, 6.076], [4.538, 0.976, 7.235], [1.026, 1.152, 10.162], [1.712, 7.989, 5.438], [8.636, 9.682, 12.052], [9.027, 3.67, 19.564], [2.127, 5.721, 22.071], [10.438, 2.239, 19.765], [10.1, 2.225, 21.864], [5.925, 9.132, 18.222], [2.128, 9.221, 22.074], [4.635, 2.278, 19.657], [4.5, 5.734, 19.78], [6.332, 2.2, 18.453], [10.314, 5.55, 19.663], [9.887, 7.837, 15.599], [3.593, 9.22, 23.471], [6.258, 0.477, 22.369], [7.373, 2.228, 22.072], [4.845, 5.726, 21.887], [6.258, 7.475, 22.37], [1.66, 3.738, 15.681], [4.888, 0.474, 23.844], [6.022, 7.347, 20.25], [7.704, 3.977, 23.888], [10.281, 9.383, 19.656], [6.0, 4.078, 20.219], [0.935, 3.993, 20.304], [7.37, 9.226, 22.075], [3.498, 0.62, 19.682], [3.593, 2.219, 23.471], [8.85, 2.225, 23.452], [10.142, 7.475, 23.819], [7.702, 0.478, 23.887], [10.099, 5.724, 21.864], [3.592, 5.72, 23.469], [4.845, 9.225, 21.888], [8.371, 8.966, 19.203], [2.299, 0.528, 17.687], [2.445, 7.469, 23.888], [8.48, 5.948, 18.894], [2.445, 3.97, 23.887], [4.889, 7.471, 23.845], [1.014, 0.47, 22.352], [5.867, 5.766, 18.05], [6.121, 9.136, 16.057], [1.013, 3.97, 22.35], [1.804, 0.416, 15.799], [2.445, 0.47, 23.892], [7.394, 4.067, 18.54], [8.85, 5.724, 23.452], [2.294, 3.857, 17.518], [3.658, 2.213, 17.549], [10.144, 3.972, 23.82], [3.483, 7.413, 19.8], [10.141, 0.475, 23.82], [4.889, 3.974, 23.846], [0.458, 7.474, 20.06], [4.846, 2.227, 21.889], [5.987, 0.376, 20.248], [1.056, 2.258, 18.116], [4.367, 9.234, 19.637], [3.334, 9.338, 17.888], [2.128, 2.219, 22.074], [7.225, 7.451, 18.655], [1.013, 7.471, 22.35], [8.849, 9.224, 23.452], [7.275, 0.314, 18.686], [7.372, 5.725, 22.073], [7.534, 7.486, 16.692], [7.962, 3.652, 16.767], [7.703, 7.475, 23.886], [6.258, 3.976, 22.37], [10.098, 9.225, 21.864], [3.504, 3.98, 19.51], [0.882, 0.461, 20.301], [9.071, 0.86, 19.225], [9.834, 10.28, 15.692], [8.087, 2.88, 9.995], [1.847, 7.604, 16.689], [4.875, 7.338, 15.909], [8.107, 4.964, 11.261], [4.864, 10.251, 15.182], [7.395, 0.178, 16.68], [0.734, 5.282, 17.905], [2.024, 1.975, 14.105], [6.276, 4.977, 13.17], [8.055, 1.709, 12.31], [9.832, 4.777, 15.822], [6.076, 10.479, 12.193], [3.981, 8.684, 13.562], [5.262, 4.625, 15.64], [5.796, 2.186, 15.944]]}, "structure_after_r2SCAN": {"cell_angstrom": [10.5, 10.5, 29.0], "elements": "O Si Si Si O O O Si O O O O O O O Si O O Si Si O O Si O O Si O O Si O Si O Si O Si O O O Si O O O O O Si Si O O O Si O O O O Si O O Si O O O O O Si O Si O Si Si Si O O O O Hf O O O Hf Hf O Hf O Hf Hf O O Hf O O O O Hf O O O O Hf Hf O O O Hf O O Hf O O O O Hf O Hf Hf O O Hf Hf Hf O O O O O O O O O Hf O O Hf Hf Hf Hf O O O O Hf O O O O Sr Sr Ba O O O O O Sr Ba O Sr O Sr O Sr", "tags": "0001010110010101001110110111000101111000000100001001010101111010110001011212121111122222121211121222222211212221121212112122121111212212112221111111111111111111", "positions_angstrom": [[7.743, 0.365, 5.442], [9.655, 6.299, 8.06], [7.18, 1.645, 6.317], [4.952, 7.527, 10.833], [1.966, 5.513, 5.644], [2.572, 4.106, 9.445], [10.245, 7.582, 7.275], [2.388, 8.981, 10.149], [9.852, 1.099, 10.645], [6.762, 8.245, 5.247], [7.498, 1.3, 7.895], [1.547, 2.416, 10.957], [8.402, 5.485, 7.41], [5.078, 2.056, 13.066], [0.429, 5.288, 7.982], [9.139, 0.792, 12.186], [3.124, 0.401, 6.668], [3.268, 7.054, 7.406], [8.518, 6.737, 14.74], [1.466, 4.034, 10.608], [4.759, 6.525, 9.551], [9.973, 4.476, 5.69], [1.338, 6.622, 12.064], [1.855, 7.171, 13.428], [5.882, 6.712, 7.234], [9.378, 5.609, 10.859], [6.522, 8.045, 10.87], [7.49, 10.198, 9.908], [1.796, 0.036, 7.538], [5.55, 1.588, 6.117], [4.544, 6.226, 7.992], [1.728, 10.357, 10.815], [3.195, 3.532, 8.084], [9.315, 6.637, 9.568], [4.886, 5.054, 16.21], [0.709, 8.976, 17.323], [7.366, 7.657, 13.941], [1.057, 1.199, 8.432], [6.973, 10.341, 8.444], [4.412, 6.795, 5.108], [4.245, 4.676, 7.61], [9.366, 8.758, 5.256], [4.045, 2.17, 8.193], [1.932, 5.092, 11.727], [7.913, 9.271, 5.836], [8.308, 4.665, 6.012], [7.144, 5.593, 5.209], [2.264, 9.379, 8.583], [3.502, 4.864, 17.08], [2.872, 6.86, 5.828], [5.365, 10.351, 8.086], [1.671, 7.666, 10.764], [7.734, 9.245, 7.485], [3.956, 8.855, 10.553], [6.051, 6.814, 5.623], [10.176, 1.089, 13.347], [7.751, 3.126, 5.986], [7.144, 9.459, 11.335], [8.546, 5.232, 14.194], [5.922, 2.178, 10.494], [10.217, 6.407, 11.974], [1.903, 3.441, 7.072], [4.568, 6.902, 12.212], [0.908, 4.65, 6.549], [10.373, 4.311, 10.353], [6.044, 1.51, 11.92], [0.64, 10.018, 6.567], [0.274, 8.526, 6.076], [4.538, 0.976, 7.235], [0.916, 1.126, 10.152], [1.712, 7.989, 5.438], [8.56, 9.735, 12.12], [9.028, 2.822, 19.005], [2.1, 4.888, 21.504], [10.455, 1.398, 19.189], [10.073, 1.393, 21.297], [5.973, 8.316, 17.65], [2.101, 8.389, 21.507], [4.663, 1.437, 19.108], [4.474, 4.953, 19.24], [6.352, 1.355, 17.902], [10.273, 4.72, 19.115], [9.924, 7.459, 15.0], [3.566, 8.388, 22.904], [6.231, -0.355, 21.802], [7.346, 1.396, 21.505], [4.818, 4.894, 21.32], [6.231, 6.642, 21.803], [1.843, 3.149, 15.266], [4.861, -0.358, 23.277], [5.985, 6.557, 19.69], [7.677, 3.145, 23.321], [10.326, 8.573, 19.067], [5.998, 3.233, 19.657], [0.943, 3.159, 19.705], [7.343, 8.394, 21.507], [3.492, -0.215, 19.065], [3.566, 1.387, 22.904], [8.823, 1.393, 22.885], [10.115, 6.643, 23.252], [7.675, -0.354, 23.32], [10.072, 4.892, 21.297], [3.565, 4.888, 22.902], [4.818, 8.393, 21.321], [8.398, 8.161, 18.714], [2.449, -0.275, 17.047], [2.418, 6.637, 23.32], [8.44, 5.115, 18.406], [2.418, 3.138, 23.32], [4.862, 6.639, 23.277], [0.986, -0.362, 21.785], [5.913, 4.963, 17.565], [6.185, 8.287, 15.492], [0.986, 3.138, 21.782], [2.079, -0.268, 15.066], [2.418, -0.363, 23.325], [7.383, 3.253, 18.034], [8.823, 4.892, 22.885], [2.291, 3.084, 17.168], [3.706, 1.465, 17.029], [10.117, 3.14, 23.253], [3.458, 6.637, 19.273], [10.114, -0.358, 23.253], [4.862, 3.141, 23.278], [0.441, 6.65, 19.446], [4.819, 1.395, 21.321], [5.978, -0.454, 19.67], [1.067, 1.406, 17.501], [4.395, 8.41, 19.061], [3.416, 8.513, 17.246], [2.101, 1.386, 21.506], [7.26, 6.662, 18.14], [0.986, 6.639, 21.782], [8.822, 8.392, 22.885], [7.305, -0.517, 18.106], [7.345, 4.893, 21.505], [7.705, 6.761, 16.208], [7.889, 2.775, 16.245], [7.676, 6.642, 23.319], [6.231, 3.144, 21.803], [10.071, 8.392, 21.297], [3.511, 3.147, 19.041], [0.878, -0.356, 19.75], [9.126, 0.035, 18.559], [9.966, 9.791, 15.28], [8.012, 2.897, 9.904], [1.74, 6.739, 16.202], [4.98, 6.516, 15.506], [7.979, 4.946, 11.116], [5.041, 9.648, 14.814], [7.514, -0.694, 16.116], [0.652, 4.444, 17.347], [2.435, 1.718, 13.647], [6.133, 4.972, 13.102], [7.776, 1.732, 12.219], [9.845, 3.541, 15.23], [5.966, 10.346, 11.994], [3.476, 8.853, 13.394], [5.177, 3.85, 15.239], [5.868, 1.469, 15.412]]}, "run_times": ["melt and quench of 2 cells with the learned potential PET-MAD, 64 runs (160 atoms): 2,636 to 7,212 s each on 4 vCPUs (AMD EPYC, Intel Xeon).", "r²SCAN relaxation, 127 runs (160 atoms): 93 to 1,221 s each on 16 vCPUs (AMD EPYC, Intel Xeon).", "HSE06 single point, 4 runs (160 atoms): 686 to 1,504 s each on 16 vCPUs (AMD EPYC, Intel Xeon)."]}